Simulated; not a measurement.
{"formula": "Sr5Au2N2", "space_group": "C2/m", "property": "electric field gradients and quadrupole couplings", "method": {"name": "r²SCAN+rVV10", "program": "dft", "known_error": "These runs use's own PAW data, which differ from the ground state's."}, "notes": ["The gradients are for atoms at rest. Vzz is the tensor's principal value of largest size. A coupling is the size of eQVzz/h, for the isotope's tabulated quadrupole moment Q (Stone, IAEA, INDC(NDS)-0833, 2021). A site's number counts its element's sites in the structure's order.", "Spin–orbit coupling is left out, which can move the gradients at and beside Au. In our tests it moved some heavy elements' by next to nothing, and Bi's in Bi₂Se₃ by over half."], "caution": "Some of these results are doubtful; see the notes after them.", "structure": {"cell": {"a": 16.07, "b": 4.47, "c": 7.297, "beta": 94.84}, "sites": [["Sr", "2a", 0, 0, 0], ["Sr", "4i", 0.1235, 0, 0.5963], ["Sr", "4i", 0.3197, 0, 0.9323], ["Au", "4i", 0.4759, 0, 0.676], ["N", "4i", 0.1565, 0, 0.9154]], "relaxed_in": "r²SCAN+rVV10", "starting_structure": "a calculated one from the Alexandria database"}, "values": {"sites": {"Sr1": {"Vzz_1e21_V_per_m2": -16.9, "asymmetry": 0.08, "isotope": "87Sr", "quadrupole_coupling_size_MHz": 125, "highest_NQR_line_MHz": 20.8}, "Sr2": {"Vzz_1e21_V_per_m2": -11.7, "asymmetry": 0.22, "isotope": "87Sr", "quadrupole_coupling_size_MHz": 86.4, "highest_NQR_line_MHz": 14.3}, "Sr3": {"Vzz_1e21_V_per_m2": -10.1, "asymmetry": 0.75, "isotope": "87Sr", "quadrupole_coupling_size_MHz": 74.2, "highest_NQR_line_MHz": 11.8}, "Au": {"Vzz_1e21_V_per_m2": -11.0, "asymmetry": 0.05, "Vzz_axis": "towards a neighbouring Au", "isotope": "197Au", "quadrupole_coupling_size_MHz": 145, "highest_NQR_line_MHz": 72.7}, "N": {"Vzz_1e21_V_per_m2": -0.58, "asymmetry": 0.04, "isotope": "14N", "quadrupole_coupling_size_MHz": 0.285, "highest_NQR_line_MHz": 0.216}}}, "ground_state": {"method": "r²SCAN+rVV10", "program": "dft", "energy_above_hull_meV_per_atom": 81, "magnetic_order": "none"}, "notes_on_the_results": {"notes": ["By Löwdin's projections in the DFT code, Au's d orbitals hold 9.74 electrons, and dxy + dx²−y² − (dxz + dyz)/2 − dz² is +0.02, with z along the axis of Vzz. These counts move charge from anions to cations, so they compare only between sites with like neighbours, and to about 0.03 electron. A positive imbalance makes Vzz more positive, but uneven p orbitals, which aren't counted, often outweigh it.", "The gradient at Au is less sure than the known error says. Those of linear gold(I) were 11 to 38% too small, and those of square-planar gold(III) up to 1.9 mm/s off, most of all where the measured one is near zero.", "At Sr1, Sr2, Sr3 and N, a coarser mesh of k-points may change the gradient by up to a quarter, or by 0.04 × 10²¹ V/m² where it is small."]}, "run_times": {"this_property": ["r²SCAN+rVV10 single point with electric field gradients (9 atoms, 1,600 k-points): 75 s on 16 vCPUs (Intel Xeon).", "r²SCAN+rVV10 single point with electric field gradients on a coarser k-mesh as a check (9 atoms, 756 k-points): 77 s on 4 vCPUs (Intel Xeon).", "r²SCAN+rVV10 single point (9 atoms, 360 k-points): 18 s on 16 vCPUs (AMD EPYC).", "Together these used 30 vCPU-minutes."]}}